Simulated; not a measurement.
{"formula": "Cr3Ir", "space_group": "Pm-3n", "property": "magnetic ordering temperature, exchange couplings and magnons", "method": {"name": "r²SCAN linear response, with a classical Monte Carlo", "program": "The DFT code and UppASD 6.0.2"}, "notes": ["The spins are turned slightly, with all the electrons free to relax, and the energy is mapped on E = −Σ J e·e over pairs of unit vectors, so a positive J favours parallel spins.", "The response is on a k-mesh of 864 points, with 92 empty bands and a smearing of 0.1 eV.", "The model leaves out anisotropy, which can hold a collinear order against a small gain.", "The Curie–Weiss temperature is much rougher than an ordering temperature, and can have the wrong sign where couplings compete.", "A coupling's neighbours are the number of such pairs that an atom of its first site has, on average.", "The values leave out spin–orbit coupling.", "The remaining notes are on the crystal's structure and ground state.", "A real form can lie above another if it is made at high pressure or temperature. DFT can also misrank two forms, as r²SCAN puts rutile above anatase, and hcp Co above bcc.", "r²SCAN puts the magnetic metals Cr, Fe and Co too low in energy beside many of their compounds, so one that has been made can seem unstable, most of all where that element is among its competing phases.", "r²SCAN can give a metal moments that are too large, or that the real one lacks, and can choose the wrong order."], "caution": "Some of these results are doubtful; see the notes after them.", "structure": {"cell": {"a": 4.716}, "sites": [["Cr", "6c", 0.25, 0, 0.5], ["Ir", "2a", 0, 0, 0]], "relaxed_in": "r²SCAN", "starting_structure": "a measured one from the Crystallography Open Database"}, "values": {"neel_temperature_K": null, "mean_field_temperature_K": null, "curie_weiss_temperature_K": -2430, "model_keeps_the_order": false, "magnon_bandwidth_meV": null, "mean_spins_with_what_they_induce_μB": {"Cr": 2.14}, "chief_couplings": [{"pair": "Cr–Cr", "distance_Å": 2.36, "neighbours": 2, "spins": "opposed", "J_meV": -132.7}, {"pair": "Cr–Cr", "distance_Å": 2.89, "neighbours": 4, "spins": "opposed", "J_meV": -22.7}, {"pair": "Cr–Cr", "distance_Å": 2.89, "neighbours": 2, "spins": "parallel", "J_meV": -13.1}, {"pair": "Cr–Cr", "distance_Å": 2.89, "neighbours": 2, "spins": "parallel", "J_meV": -6.2}, {"pair": "Cr–Cr", "distance_Å": 4.41, "neighbours": 16, "spins": "half opposed", "J_meV": {"from": -17.6, "to": -12.4}}, {"pair": "Cr–Cr", "distance_Å": 4.72, "neighbours": 4, "spins": "parallel", "J_meV": -13.3}, {"pair": "Cr–Cr", "distance_Å": 4.72, "neighbours": 2, "spins": "parallel", "J_meV": 10.4}, {"pair": "Cr–Cr", "distance_Å": 5.27, "neighbours": 2, "spins": "opposed", "J_meV": 10.9}, {"pair": "Cr–Cr", "distance_Å": 5.27, "neighbours": 2, "spins": "opposed", "J_meV": 6.8}, {"pair": "Cr–Cr", "distance_Å": 5.27, "neighbours": 4, "spins": "opposed", "J_meV": -0.2}, {"pair": "Cr–Cr", "distance_Å": 6.46, "neighbours": 8, "spins": "half opposed", "J_meV": 1.6}, {"pair": "Cr–Cr", "distance_Å": 6.46, "neighbours": 4, "spins": "parallel", "J_meV": 0.9}, {"pair": "Cr–Cr", "distance_Å": 6.46, "neighbours": 4, "spins": "opposed", "J_meV": 0.0}]}, "ground_state": {"method": "r²SCAN", "program": "dft", "energy_above_hull_meV_per_atom": 89, "magnetic_order": "antiferromagnetic"}, "notes_on_the_results": {"notes": ["In this calculation it is a metal.", "All of one atom's couplings add up to: Cr +260 meV. In such a sum each counts as positive where it favours this order. The model fades them out between 7 and 14 Å, and each sum is of the faded ones, though the chief couplings are given whole. Pairs that the crystal's symmetry relates have different couplings in this order, which no Heisenberg model would give. The order also strains the cell, so the pairs' lengths differ from those listed by up to 0.04 Å. The couplings are therefore averaged for all but the magnons, and then add up to: Cr +199 meV. In the model, parallel spins lie 414 meV per spin above this order, with the structure held.", "Cooled in UppASD, the model ends in a spiral or canted state, 99 meV per spin below this order. That gain is 49.9% of the cooled state's energy. In that state the Cr–Cr pairs at 4.41 Å that are opposed in this order have a mean cosine of 0.00, and the Cr–Cr pairs at 4.41 Å that are parallel in this order have a mean cosine of 0.00.", "In a classical Monte Carlo (UppASD) the cooled state orders at 942 K, against 1530 K in mean field. Since that state isn't the collinear order that was calculated, neither of its temperatures is given as a value. Couplings from small turns may not hold so far from the calculated order, so they suggest only that turning some spins would lower it.", "The remaining notes are on the crystal's structure and ground state.", "Another structure of this formula, one built by analogy with a form of Mn₃Ir, in space group Cmcm, lies 7 meV per atom below the crystal.", "In its magnetic order, a distortion strains the crystal by up to 1.2%, which is averaged out in the structure that is given."]}, "run_times": {"this_property": ["r²SCAN single point (8 atoms, 128 k-points, spin-polarised, light settings): 19 s on 4 vCPUs (AMD EPYC).", "r²SCAN single point with exchange couplings (8 atoms, 864 k-points, spin-polarised): 46 min on 16 vCPUs (AMD EPYC).", "UppASD, classical Heisenberg Monte Carlo temperature scan with the model's ground state (6 spins and 1,962 couplings per cell, supercells of some thousands of spins): 62 s on 16 vCPUs (Intel Xeon).", "Together these used 13 vCPU-hours."]}}